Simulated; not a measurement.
{"series": "CH2C(CH)CH* → CH2CCH* + CH*, on the clean faces of conductors", "what_changes": "the face", "about": "These values are gathered from the members' own records, and the series may have further members that aren't given here. A pair of members is compared in the methods that have both. The methods disagree on it if two put it in opposite orders, each by more than any stated margin, and it's otherwise too close to tell if one is within that margin. Signs are counted likewise. A percentage is null where the mean size is within the margin. Agreement between methods doesn't show that they're right.", "quantities": [{"quantity": "the reaction's energy, in eV", "methods_and_checks": ["Plane-wave PAW DFT. rev-vdW-DF2 made the structures and vibrations, from starts that learned potentials proposed, and r²SCAN+rVV10, optB88-vdW and RPBE are single points on those structures. optB88-vdW is close kin to rev-vdW-DF2, so their agreement shows little, and RPBE has no dispersion, so it binds large fragments too weakly. A star marks what is adsorbed. Each fragment is alone in its cell on a clean face, where a film that grows is crowded and rough. Energies are electronic, with no zero-point energy unless they say so. Against 9 binding energies of H, O and small molecules on Ru, Rh and Ir, derived from measurements, the mean absolute error was 0.33 eV (29% of the mean size) in rev-vdW-DF2, 0.49 (43%) in r²SCAN+rVV10, 0.33 (29%) in optB88-vdW and 0.29 (25%) in RPBE. In rev-vdW-DF2, all of them were too strong. RPBE's error is mostly that of NH₃ and two alkanes, which it binds too weakly or not at all. In rev-vdW-DF2, 7 differences between them of over 0.2 eV (0.61 on average) were 25% off, and 100% had the right sign. So rev-vdW-DF2 missed our pass mark (0.2 eV and 25%, with differences under 50% off and 85% right in sign). Trends between faces are barely tested. No measured case had a halogen, a precursor or a large ligand, or was on Mo or a compound."], "members": [{"member": "CsCl-type RuSi(110)", "rev-vdW-DF2": 0.19, "r²SCAN+rVV10": 0.33, "optB88-vdW": 0.13, "RPBE": 0.2}, {"member": "RuAl(110)", "rev-vdW-DF2": -0.74, "r²SCAN+rVV10": -0.81, "optB88-vdW": -0.73, "RPBE": -0.78}], "agreement": {"margin": 0.05, "all methods but RPBE": {"on_each_member's_sign": {"agree": 2, "disagree": 0}, "on_each_pair's_order": {"agree": 1, "disagree": 0}}, "all methods": {"on_each_member's_sign": {"agree": 2, "disagree": 0}, "on_each_pair's_order": {"agree": 1, "disagree": 0}}, "r²SCAN+rVV10 against rev-vdW-DF2": {"on_each_member's_sign": {"agree": 2, "disagree": 0}, "on_each_pair's_order": {"agree": 1, "disagree": 0}, "mean_difference": 0.035, "mean_absolute_difference_as_percent_of_the_mean_size": 22.6, "mean_absolute_difference_in_changes_between_members_as_percent_of_their_mean_size": 22.6}, "optB88-vdW against rev-vdW-DF2": {"on_each_member's_sign": {"agree": 2, "disagree": 0}, "on_each_pair's_order": {"agree": 1, "disagree": 0}, "mean_difference": -0.025, "mean_absolute_difference_as_percent_of_the_mean_size": 7.5, "mean_absolute_difference_in_changes_between_members_as_percent_of_their_mean_size": 7.5}, "RPBE against rev-vdW-DF2": {"on_each_member's_sign": {"agree": 2, "disagree": 0}, "on_each_pair's_order": {"agree": 1, "disagree": 0}, "mean_difference": -0.015, "mean_absolute_difference_as_percent_of_the_mean_size": 5.4, "mean_absolute_difference_in_changes_between_members_as_percent_of_their_mean_size": 5.4}}}, {"quantity": "the barrier, as the rise from the reactants to the highest of them, the top and the products, in eV", "methods_and_checks": ["Plane-wave PAW DFT. rev-vdW-DF2 made the structures and vibrations, from starts that learned potentials proposed, and r²SCAN+rVV10, optB88-vdW and RPBE are single points on those structures. optB88-vdW is close kin to rev-vdW-DF2, so their agreement shows little, and RPBE has no dispersion, so it binds large fragments too weakly. A star marks what is adsorbed. Each fragment is alone in its cell on a clean face, where a film that grows is crowded and rough. Energies are electronic, with no zero-point energy unless they say so. Against 15 barriers of small molecules on Ru, Rh, Ir and NiAl, derived from measurements (three are those of functionals that match molecular beams, one of them RPBE), the mean absolute error was 0.41 eV (46% of the mean size) in rev-vdW-DF2, 0.50 (55%) in r²SCAN+rVV10, 0.35 (39%) in optB88-vdW and 0.16 (18%) in RPBE. On average rev-vdW-DF2 put the 7 from the gas 0.56 eV (77%) too low, the 5 splittings on the surface 0.29 eV (31%) too low and the 3 recombinations 0.28 eV (22%) too high. In rev-vdW-DF2, 29 differences between them of over 0.2 eV (0.87 on average) were 58% off, and 86% had the right sign. So rev-vdW-DF2 missed our pass mark (0.2 eV and 25%, with differences under 50% off and 85% right in sign). RPBE met it. Trends between faces are barely tested. No measured case had a halogen, a precursor or a large ligand, or was on Mo or a silicide."], "members": [{"member": "CsCl-type RuSi(110)", "rev-vdW-DF2": 1.05, "r²SCAN+rVV10": 1.17, "optB88-vdW": 1.05, "RPBE": 1.05}, {"member": "RuAl(110)", "rev-vdW-DF2": 0.25, "r²SCAN+rVV10": 0.24, "optB88-vdW": 0.24, "RPBE": 0.27}], "agreement": {"margin": 0.05, "all methods but RPBE": {"on_each_member's_sign": {"agree": 2, "disagree": 0}, "on_each_pair's_order": {"agree": 1, "disagree": 0}}, "all methods": {"on_each_member's_sign": {"agree": 2, "disagree": 0}, "on_each_pair's_order": {"agree": 1, "disagree": 0}}, "r²SCAN+rVV10 against rev-vdW-DF2": {"on_each_member's_sign": {"agree": 2, "disagree": 0}, "on_each_pair's_order": {"agree": 1, "disagree": 0}, "mean_difference": 0.055, "mean_absolute_difference_as_percent_of_the_mean_size": 10.0, "mean_absolute_difference_in_changes_between_members_as_percent_of_their_mean_size": 16.2}, "optB88-vdW against rev-vdW-DF2": {"on_each_member's_sign": {"agree": 2, "disagree": 0}, "on_each_pair's_order": {"agree": 1, "disagree": 0}, "mean_difference": -0.005, "mean_absolute_difference_as_percent_of_the_mean_size": 0.8, "mean_absolute_difference_in_changes_between_members_as_percent_of_their_mean_size": 1.3}, "RPBE against rev-vdW-DF2": {"on_each_member's_sign": {"agree": 2, "disagree": 0}, "on_each_pair's_order": {"agree": 1, "disagree": 0}, "mean_difference": 0.01, "mean_absolute_difference_as_percent_of_the_mean_size": 1.5, "mean_absolute_difference_in_changes_between_members_as_percent_of_their_mean_size": 2.5}}}]}